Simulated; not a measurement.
{"formula": "Ni5CuGa4", "space_group": "P4/mmm", "property": "electric field gradients and quadrupole couplings", "method": {"name": "r²SCAN", "program": "our DFT code", "known_error": "In our tests on 74 crystals, 83 quadrupole couplings of various elements lay typically 10% from the measured ones, and within 25% four times in five, though small ones can be far off."}, "notes": ["The gradients are for atoms at rest. Vzz is the tensor's principal value of largest size. A coupling is the size of eQVzz/h, for the isotope's tabulated quadrupole moment Q (Stone, IAEA, INDC(NDS)-0833, 2021). A site's number counts its element's sites in the structure's order."], "caution": "Some of these results are doubtful; see the notes after them.", "structure": {"cell": {"a": 2.897, "c": 13.941}, "sites": [["Ni", "1a", 0, 0, 0], ["Ni", "2g", 0, 0, 0.2044], ["Ni", "2g", 0, 0, 0.4018], ["Cu", "1d", 0.5, 0.5, 0.5], ["Ga", "2h", 0.5, 0.5, 0.1021], ["Ga", "2h", 0.5, 0.5, 0.3075]], "relaxed_in": "r²SCAN", "starting_structure": "a calculated one from the Alexandria database"}, "values": {"sites": {"Ni1": {"Vzz_1e21_V_per_m2": -0.55, "asymmetry": 0.0, "isotope": "61Ni", "quadrupole_coupling_size_MHz": 2.17, "highest_NQR_line_MHz": 1.08}, "Ni2": {"Vzz_1e21_V_per_m2": -0.71, "asymmetry": 0.0, "isotope": "61Ni", "quadrupole_coupling_size_MHz": 2.78, "highest_NQR_line_MHz": 1.39}, "Ni3": {"Vzz_1e21_V_per_m2": -0.09, "asymmetry": 0.0, "isotope": "61Ni", "quadrupole_coupling_size_MHz": 0.34, "highest_NQR_line_MHz": 0.17}, "Cu": {"Vzz_1e21_V_per_m2": 1.31, "asymmetry": 0.0, "Vzz_axis": "along c (towards a neighbouring Ga)", "isotope": "63Cu", "quadrupole_coupling_size_MHz": 6.96, "highest_NQR_line_MHz": 3.48}, "Ga1": {"Vzz_1e21_V_per_m2": -0.24, "asymmetry": 0.0, "isotope": "69Ga", "quadrupole_coupling_size_MHz": 0.974, "highest_NQR_line_MHz": 0.487}, "Ga2": {"Vzz_1e21_V_per_m2": -0.28, "asymmetry": 0.0, "isotope": "69Ga", "quadrupole_coupling_size_MHz": 1.18, "highest_NQR_line_MHz": 0.588}}}, "ground_state": {"method": "r²SCAN", "program": "our DFT code", "energy_above_hull_meV_per_atom": 49, "magnetic_order": "none"}, "notes_on_the_results": {"notes": ["By Löwdin's projections, Cu's d orbitals hold 9.74 electrons, and dxy + dx²−y² − (dxz + dyz)/2 − dz² is +0.03, with z along the axis of Vzz. These counts move charge from anions to cations, so they compare only between sites with like neighbours, and to about 0.03 electron. A positive imbalance makes Vzz more positive, but uneven p orbitals, which aren't counted, often outweigh it.", "The gradient at Ni1, Ni2 and Ni3 is less sure than the known error says. In our repeats of gradients over 0.3 × 10²¹ V/m² that passed our other checks, our DFT code's and VASP's sizes differed by over a quarter at 17 of 48 sites of Ni and 12 of 44 of Ir, against 4% of all others.", "At Ni1, Ni2, Ni3, Ga1 and Ga2, a coarser mesh of k-points may change the gradient by up to a quarter, or by 0.04 × 10²¹ V/m² where it is small."]}, "run_times": {"this_property": ["Our DFT code, r²SCAN single point with electric field gradients (10 atoms, 3,200 k-points): 81 s on 16 vCPUs (Intel Xeon).", "Our DFT code, r²SCAN single point with electric field gradients (10 atoms, 1,536 k-points): 81 s on 4 vCPUs (Intel Xeon).", "Our DFT code, r²SCAN single point (10 atoms, 864 k-points): 81 s on 4 vCPUs (Intel Xeon).", "Together these used 32 vCPU-minutes."]}}